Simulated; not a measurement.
{"formula": "Sc2Mg2AuHgZn2", "space_group": "P-4m2", "property": "electric field gradients and quadrupole couplings", "method": {"name": "r²SCAN", "program": "dft", "known_error": "In our tests on 74 crystals, 83 quadrupole couplings of various elements lay typically 10% from the measured ones, and within 25% four times in five, though small ones can be far off."}, "notes": ["Spin–orbit coupling is left out, which can move the gradients at and beside Au and Hg. In our tests it moved some heavy elements' by next to nothing, and Bi's in Bi₂Se₃ by over half."], "caution": "Some of these results are doubtful; see the notes after them.", "structure": {"cell": {"a": 4.711, "c": 6.64}, "sites": [["Sc", "2g", 0, 0.5, 0.2428], ["Mg", "2g", 0, 0.5, 0.7565], ["Au", "1a", 0, 0, 0], ["Hg", "1c", 0.5, 0.5, 0.5], ["Zn", "1b", 0.5, 0.5, 0], ["Zn", "1d", 0, 0, 0.5]], "relaxed_in": "r²SCAN", "starting_structure": "a calculated one from the Open Quantum Materials Database"}, "values": {"sites": null}, "ground_state": {"method": "r²SCAN", "program": "dft", "energy_above_hull_meV_per_atom": 5, "magnetic_order": "none"}, "notes_on_the_results": {"notes": ["The gradients are for atoms at rest. Vzz is the tensor's principal value of largest size, in 10²¹ V/m², and η its asymmetry. C_Q is the size of eQVzz/h, for ¹⁹⁷Au, which has spin 3/2 and Q = +547 mb (Stone, IAEA, INDC(NDS)-0833, 2021). A site's number counts its element's sites in the structure's order. None is given as a value, since a gradient at Au didn't settle.", "The gradient at Au didn't settle, since its Vzz of about −0.93 changes by 0.61 on a coarser mesh of k-points.", "Vzz at other sites: Sc −0.69 (with η = 0.97, so of unsure sign), Mg −0.22 (with η = 0.88, so of unsure sign), Hg +1.27, Zn1 +0.13, Zn2 −0.15. Vzz at Zn2 is unsure, since it changes much with the k-points.", "At another element's site that isn't called unsure, a coarser mesh of k-points may change the gradient by up to a quarter, or by 0.04 × 10²¹ V/m² where it is small."]}, "run_times": {"this_property": ["r²SCAN single point with electric field gradients (8 atoms, 2,592 k-points, 800 eV cutoff): 84 s on 16 vCPUs (Intel Xeon).", "r²SCAN single point with electric field gradients (8 atoms, 1,280 k-points, 800 eV cutoff): 2.7 min on 4 vCPUs (Intel Xeon).", "Together these used 33 vCPU-minutes."]}}